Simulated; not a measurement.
{"material": "amorphous Sn₀.₈Dy₀.₂O₁.₉ on GaN", "family": "amorphous insulators on GaN and silicon carbide", "design": {"channel": "GaN", "host": "Sn", "guest": "Dy", "share": 0.2, "nitrogen": 0}, "what": "one periodic stack of amorphous Sn₀.₈Dy₀.₂O₁.₉ and GaN(0001), with two interfaces", "formula": "Dy8Ga120Sn32H18N120O85", "method": "Quenched from the melt with the learned potential PET-MAD, and partly relaxed in r²SCAN (our DFT code) with the channel's inner planes held. The barriers use this stack's line-up, HSE06 edges for the channel, and dielectric-dependent PBE0 edges for the vibrating glass. The channel is two mirrored halves, whose backs are capped with hydrogen and face each other across a gap.", "check_against_measurements": {"summary": "Barriers for holes were compared with 18 photoemission values from three groups, mostly of simple oxides on GaN. A change of insulator within one group's values was 0.63 eV off, against 1.03 eV for predicting no change, but among the metal oxides alone it was hardly better than predicting no change. Barriers for electrons failed the same check (1.6 eV off, no better than no change), and oxynitrides, the interface's own dipole and the other properties are unchecked.", "properties": {"barrier for holes": {"bar": "missed, with an error in a change of 0.63 eV, where 0.5 was allowed and predicting no change gives 1.03", "least_change_taken_as_resolved": "0.65 eV"}}, "failed": {"barrier for electrons": "an error in a change of 1.63 eV, against a bar of 0.50 and 1.60 for predicting no change"}}, "known_limit": "Against 12 measured cases on GaN and SiC, ten of this method's conduction edges were within about 0.8 eV, as often high as low. MgO's was about 3 eV too low, and that of an oxide of Al and Ti 1.5 eV too high. So a change in the barrier for electrons between insulators was no better than predicting none. Where our DFT code holds a lanthanide's 4f shell in the core, it uses pslibrary's PAW files with an added f projector. That projector was set by agreement with VASP, so a repeat in VASP isn't wholly independent.", "caveats": ["The learned potential treated Dy as Y. DFT has Dy with its 4f shell in the core, so the edges leave out any 4f levels.", "By our own rule, a cell is partly crystallised if its cations' strongest Bragg peak is over half a perfect crystal's. Glassy ones have 0.15 to 0.4 of it, and some lie between.", "The hybrid's gaps of these glasses can miss those of real films by about 2 eV either way. Silica's is 9.9 eV against a measured 8.9 (Afanas'ev and Stesmans, 2000), and MgO's barriers on GaN are 2.3 eV for holes and 0.1 for electrons, against a measured 1.2 and 2.8 (Supardan and colleagues, 2019)."], "quench_ps": 14.1, "partly_crystallised": false, "strongest_bragg_peak_of_the_cations": 0.407, "barriers_ev": {"electrons": -1.027, "holes": 1.343}, "r2scan_gap_at_one_k_point_ev": 1.177, "largest_force_left_ev_angstrom": 0.798, "structure_from_learned_potential": {"lattice_angstrom": [[9.567, 5.524, 0.0], [-9.567, 5.524, 0.0], [0.0, 0.0, 46.96]], "sites_fractional": [["Ga", 0.996, 0.4973, 0.5978], ["Ga", 0.166, 0.8297, 0.5998], ["Ga", 0.9983, 0.9964, 0.5987], ["Ga", 0.1626, 0.3273, 0.5956], ["Ga", 0.33, 0.6608, 0.5975], ["Ga", 0.3303, 0.1633, 0.5977], ["Ga", 0.4986, 0.4957, 0.5971], ["Ga", 0.6646, 0.827, 0.5981], ["Ga", 0.497, 0.9952, 0.597], ["Ga", 0.6643, 0.3291, 0.5972], ["Ga", 0.8306, 0.6653, 0.5992], ["Ga", 0.8278, 0.1603, 0.5967], ["N", 0.1634, 0.6629, 0.5841], ["N", 0.33, 0.9955, 0.5844], ["N", 0.1615, 0.1612, 0.5832], ["N", 0.3295, 0.4951, 0.5834], ["N", 0.4981, 0.8267, 0.584], ["N", 0.4979, 0.3284, 0.5833], ["N", 0.666, 0.6637, 0.584], ["N", 0.8306, 0.9951, 0.584], ["N", 0.6633, 0.1607, 0.5831], ["N", 0.8318, 0.5004, 0.5843], ["N", 0.0001, 0.8308, 0.5851], ["N", 0.9947, 0.3295, 0.584], ["Ga", 0.1662, 0.6666, 0.5427], ["Ga", 0.3325, 0.9992, 0.5428], ["Ga", 0.1658, 0.1654, 0.5421], ["Ga", 0.3332, 0.4999, 0.5422], ["Ga", 0.5, 0.8322, 0.5426], ["Ga", 0.4996, 0.3325, 0.5423], ["Ga", 0.6671, 0.6665, 0.5426], ["Ga", 0.8332, 0.9991, 0.5426], ["Ga", 0.6661, 0.1658, 0.542], ["Ga", 0.8333, 0.5006, 0.5428], ["Ga", 0.0004, 0.833, 0.5433], ["Ga", 0.9992, 0.3332, 0.5423], ["N", 0.0, 0.5, 0.5285], ["N", 0.1667, 0.8333, 0.5285], ["N", 0.0, 0.0, 0.5285], ["N", 0.1667, 0.3333, 0.5285], ["N", 0.3333, 0.6667, 0.5285], ["N", 0.3333, 0.1667, 0.5285], ["N", 0.5, 0.5, 0.5285], ["N", 0.6667, 0.8333, 0.5285], ["N", 0.5, 0.0, 0.5285], ["N", 0.6667, 0.3333, 0.5285], ["N", 0.8333, 0.6667, 0.5285], ["N", 0.8333, 0.1667, 0.5285], ["Ga", 0.0, 0.5, 0.4869], ["Ga", 0.1667, 0.8333, 0.4869], ["Ga", 0.0, 0.0, 0.4869], ["Ga", 0.1667, 0.3333, 0.4869], ["Ga", 0.3333, 0.6667, 0.4869], ["Ga", 0.3333, 0.1667, 0.4869], ["Ga", 0.5, 0.5, 0.4869], ["Ga", 0.6667, 0.8333, 0.4869], ["Ga", 0.5, 0.0, 0.4869], ["Ga", 0.6667, 0.3333, 0.4869], ["Ga", 0.8333, 0.6667, 0.4869], ["Ga", 0.8333, 0.1667, 0.4869], ["N", 0.1667, 0.6667, 0.4732], ["N", 0.3333, 1.0, 0.4732], ["N", 0.1667, 0.1667, 0.4732], ["N", 0.3333, 0.5, 0.4732], ["N", 0.5, 0.8333, 0.4732], ["N", 0.5, 0.3333, 0.4732], ["N", 0.6667, 0.6667, 0.4732], ["N", 0.8333, 1.0, 0.4732], ["N", 0.6667, 0.1667, 0.4732], ["N", 0.8333, 0.5, 0.4732], ["N", 0.0, 0.8333, 0.4732], ["N", 1.0, 0.3333, 0.4732], ["Ga", 0.1667, 0.6667, 0.4316], ["Ga", 0.3333, 1.0, 0.4316], ["Ga", 0.1667, 0.1667, 0.4316], ["Ga", 0.3333, 0.5, 0.4316], ["Ga", 0.5, 0.8333, 0.4316], ["Ga", 0.5, 0.3333, 0.4316], ["Ga", 0.6667, 0.6667, 0.4316], ["Ga", 0.8333, 1.0, 0.4316], ["Ga", 0.6667, 0.1667, 0.4316], ["Ga", 0.8333, 0.5, 0.4316], ["Ga", 0.0, 0.8333, 0.4316], ["Ga", 1.0, 0.3333, 0.4316], ["N", 0.0, 0.5, 0.4179], ["N", 0.1667, 0.8333, 0.4179], ["N", 0.0, 0.0, 0.4179], ["N", 0.1667, 0.3333, 0.4179], ["N", 0.3333, 0.6667, 0.4179], ["N", 0.3333, 0.1667, 0.4179], ["N", 0.5, 0.5, 0.4179], ["N", 0.6667, 0.8333, 0.4179], ["N", 0.5, 0.0, 0.4179], ["N", 0.6667, 0.3333, 0.4179], ["N", 0.8333, 0.6667, 0.4179], ["N", 0.8333, 0.1667, 0.4179], ["Ga", 0.0, 0.5, 0.3763], ["Ga", 0.1667, 0.8333, 0.3763], ["Ga", 0.0, 0.0, 0.3763], ["Ga", 0.1667, 0.3333, 0.3763], ["Ga", 0.3333, 0.6667, 0.3763], ["Ga", 0.3333, 0.1667, 0.3763], ["Ga", 0.5, 0.5, 0.3763], ["Ga", 0.6667, 0.8333, 0.3763], ["Ga", 0.5, 0.0, 0.3763], ["Ga", 0.6667, 0.3333, 0.3763], ["Ga", 0.8333, 0.6667, 0.3763], ["Ga", 0.8333, 0.1667, 0.3763], ["N", 0.1667, 0.6667, 0.3626], ["N", 0.3333, 1.0, 0.3626], ["N", 0.1667, 0.1667, 0.3626], ["N", 0.3333, 0.5, 0.3626], ["N", 0.5, 0.8333, 0.3626], ["N", 0.5, 0.3333, 0.3626], ["N", 0.6667, 0.6667, 0.3626], ["N", 0.8333, 1.0, 0.3626], ["N", 0.6667, 0.1667, 0.3626], ["N", 0.8333, 0.5, 0.3626], ["N", 0.0, 0.8333, 0.3626], ["N", 1.0, 0.3333, 0.3626], ["H", 0.3333, 1.0, 0.3409], ["H", 0.1667, 0.1667, 0.3409], ["H", 0.3333, 0.5, 0.3409], ["H", 0.5, 0.8333, 0.3409], ["H", 0.6667, 0.6667, 0.3409], ["H", 0.6667, 0.1667, 0.3409], ["H", 0.8333, 0.5, 0.3409], ["H", 0.0, 0.8333, 0.3409], ["H", 1.0, 0.3333, 0.3409], ["Ga", 0.0024, 0.5003, 0.9995], ["Ga", 0.1615, 0.8316, 0.0005], ["Ga", 0.9991, 0.9972, 0.9996], ["Ga", 0.1683, 0.335, 0.9991], ["Ga", 0.3334, 0.6662, 0.9999], ["Ga", 0.3367, 0.1689, 0.9997], ["Ga", 0.5038, 0.5037, 0.9988], ["Ga", 0.6629, 0.834, 0.0025], ["Ga", 0.4988, 0.0021, 0.9998], ["Ga", 0.671, 0.3348, 0.9994], ["Ga", 0.8366, 0.6671, 0.9992], ["Ga", 0.8334, 0.1647, 0.0001], ["N", 0.1671, 0.6645, 0.0138], ["N", 0.3311, 0.0011, 0.0139], ["N", 0.1676, 0.1672, 0.0125], ["N", 0.3354, 0.5005, 0.0135], ["N", 0.4954, 0.8341, 0.0143], ["N", 0.5052, 0.3376, 0.013], ["N", 0.6681, 0.6681, 0.0134], ["N", 0.8329, 0.9997, 0.0141], ["N", 0.6675, 0.1662, 0.0136], ["N", 0.8364, 0.4988, 0.0136], ["N", 0.9963, 0.8323, 0.0146], ["N", 0.0008, 0.3314, 0.0133], ["Ga", 0.1667, 0.6661, 0.055], ["Ga", 0.3329, 0.0002, 0.055], ["Ga", 0.1669, 0.1668, 0.0545], ["Ga", 0.3338, 0.5001, 0.0548], ["Ga", 0.4987, 0.8335, 0.0555], ["Ga", 0.5012, 0.3343, 0.0547], ["Ga", 0.667, 0.6662, 0.055], ["Ga", 0.8339, 0.0005, 0.0554], ["Ga", 0.6668, 0.1665, 0.055], ["Ga", 0.8339, 0.4997, 0.0549], ["Ga", 0.9992, 0.8329, 0.0554], ["Ga", 0.0004, 0.3332, 0.0548], ["N", 0.0, 0.5, 0.0689], ["N", 0.1667, 0.8333, 0.0689], ["N", 0.0, 0.0, 0.0689], ["N", 0.1667, 0.3333, 0.0689], ["N", 0.3333, 0.6667, 0.0689], ["N", 0.3333, 0.1667, 0.0689], ["N", 0.5, 0.5, 0.0689], ["N", 0.6667, 0.8333, 0.0689], ["N", 0.5, 0.0, 0.0689], ["N", 0.6667, 0.3333, 0.0689], ["N", 0.8333, 0.6667, 0.0689], ["N", 0.8333, 0.1667, 0.0689], ["Ga", 0.0, 0.5, 0.1106], ["Ga", 0.1667, 0.8333, 0.1106], ["Ga", 0.0, 0.0, 0.1106], ["Ga", 0.1667, 0.3333, 0.1106], ["Ga", 0.3333, 0.6667, 0.1106], ["Ga", 0.3333, 0.1667, 0.1106], ["Ga", 0.5, 0.5, 0.1106], ["Ga", 0.6667, 0.8333, 0.1106], ["Ga", 0.5, 0.0, 0.1106], ["Ga", 0.6667, 0.3333, 0.1106], ["Ga", 0.8333, 0.6667, 0.1106], ["Ga", 0.8333, 0.1667, 0.1106], ["N", 0.1667, 0.6667, 0.1242], ["N", 0.3333, 1.0, 0.1242], ["N", 0.1667, 0.1667, 0.1242], ["N", 0.3333, 0.5, 0.1242], ["N", 0.5, 0.8333, 0.1242], ["N", 0.5, 0.3333, 0.1242], ["N", 0.6667, 0.6667, 0.1242], ["N", 0.8333, 1.0, 0.1242], ["N", 0.6667, 0.1667, 0.1242], ["N", 0.8333, 0.5, 0.1242], ["N", 0.0, 0.8333, 0.1242], ["N", 1.0, 0.3333, 0.1242], ["Ga", 0.1667, 0.6667, 0.1659], ["Ga", 0.3333, 1.0, 0.1659], ["Ga", 0.1667, 0.1667, 0.1659], ["Ga", 0.3333, 0.5, 0.1659], ["Ga", 0.5, 0.8333, 0.1659], ["Ga", 0.5, 0.3333, 0.1659], ["Ga", 0.6667, 0.6667, 0.1659], ["Ga", 0.8333, 1.0, 0.1659], ["Ga", 0.6667, 0.1667, 0.1659], ["Ga", 0.8333, 0.5, 0.1659], ["Ga", 0.0, 0.8333, 0.1659], ["Ga", 1.0, 0.3333, 0.1659], ["N", 0.0, 0.5, 0.1795], ["N", 0.1667, 0.8333, 0.1795], ["N", 0.0, 0.0, 0.1795], ["N", 0.1667, 0.3333, 0.1795], ["N", 0.3333, 0.6667, 0.1795], ["N", 0.3333, 0.1667, 0.1795], ["N", 0.5, 0.5, 0.1795], ["N", 0.6667, 0.8333, 0.1795], ["N", 0.5, 0.0, 0.1795], ["N", 0.6667, 0.3333, 0.1795], ["N", 0.8333, 0.6667, 0.1795], ["N", 0.8333, 0.1667, 0.1795], ["Ga", 0.0, 0.5, 0.2212], ["Ga", 0.1667, 0.8333, 0.2212], ["Ga", 0.0, 0.0, 0.2212], ["Ga", 0.1667, 0.3333, 0.2212], ["Ga", 0.3333, 0.6667, 0.2212], ["Ga", 0.3333, 0.1667, 0.2212], ["Ga", 0.5, 0.5, 0.2212], ["Ga", 0.6667, 0.8333, 0.2212], ["Ga", 0.5, 0.0, 0.2212], ["Ga", 0.6667, 0.3333, 0.2212], ["Ga", 0.8333, 0.6667, 0.2212], ["Ga", 0.8333, 0.1667, 0.2212], ["N", 0.1667, 0.6667, 0.2349], ["N", 0.3333, 1.0, 0.2349], ["N", 0.1667, 0.1667, 0.2349], ["N", 0.3333, 0.5, 0.2349], ["N", 0.5, 0.8333, 0.2349], ["N", 0.5, 0.3333, 0.2349], ["N", 0.6667, 0.6667, 0.2349], ["N", 0.8333, 1.0, 0.2349], ["N", 0.6667, 0.1667, 0.2349], ["N", 0.8333, 0.5, 0.2349], ["N", 0.0, 0.8333, 0.2349], ["N", 1.0, 0.3333, 0.2349], ["H", 0.3333, 1.0, 0.2566], ["H", 0.1667, 0.1667, 0.2566], ["H", 0.3333, 0.5, 0.2566], ["H", 0.5, 0.8333, 0.2566], ["H", 0.6667, 0.6667, 0.2566], ["H", 0.6667, 0.1667, 0.2566], ["H", 0.8333, 0.5, 0.2566], ["H", 0.0, 0.8333, 0.2566], ["H", 1.0, 0.3333, 0.2566], ["O", 0.7854, 0.1529, 0.8562], ["Sn", 0.14, 0.5465, 0.7445], ["O", 0.058, 0.3066, 0.8452], ["O", 0.3471, 0.0248, 0.9115], ["O", 0.6678, 0.1684, 0.9111], ["Sn", 0.8259, 0.6291, 0.9227], ["O", 0.8437, 0.4654, 0.9092], ["Sn", 0.5051, 0.1683, 0.9352], ["O", 0.1701, 0.6427, 0.6849], ["O", 0.8192, 0.0133, 0.9011], ["Sn", 0.6456, 0.9744, 0.7736], ["O", 0.727, 0.7651, 0.9222], ["O", 0.0856, 0.5791, 0.8526], ["O", 0.8228, 0.9861, 0.6826], ["Sn", 0.5094, 0.0765, 0.7143], ["Sn", 0.6348, 0.4495, 0.7095], ["Sn", 0.6013, 0.724, 0.8194], ["O", 0.9796, 0.9791, 0.9611], ["O", 0.857, 0.478, 0.7982], ["Sn", 0.7069, 0.5029, 0.8146], ["O", 0.9669, 0.7991, 0.8996], ["O", 0.39, 0.6696, 0.8307], ["O", 0.6651, 0.1408, 0.6836], ["Sn", 0.8396, 0.3165, 0.9367], ["O", 0.496, 0.8266, 0.9077], ["O", 0.4965, 0.4978, 0.6352], ["Dy", 0.2939, 0.8388, 0.9373], ["Sn", 0.2519, 0.3534, 0.7209], ["Sn", 0.8238, 0.972, 0.9417], ["O", 0.5277, 0.7561, 0.7811], ["Sn", 0.1664, 0.4872, 0.6606], ["O", 0.0052, 0.4707, 0.9602], ["O", 0.976, 0.9901, 0.638], ["O", 0.3914, 0.2127, 0.8584], ["Dy", 0.9867, 0.6602, 0.6691], ["O", 0.3081, 0.6506, 0.6368], ["O", 0.1644, 0.1674, 0.7467], ["O", 0.6688, 0.3133, 0.6349], ["O", 0.8055, 0.4672, 0.686], ["O", 0.7055, 0.6629, 0.7006], ["O", 0.3073, 0.5471, 0.7331], ["O", 0.562, 0.9649, 0.737], ["O", 0.4895, 0.8451, 0.685], ["O", 0.8191, 0.1482, 0.6373], ["O", 0.3561, 0.5178, 0.9139], ["O", 0.4917, 0.9656, 0.6356], ["Sn", 0.3806, 0.2487, 0.7712], ["Sn", 0.0549, 0.7289, 0.839], ["Dy", 0.9136, 0.3844, 0.8694], ["O", 0.4614, 0.9524, 0.7951], ["O", 0.739, 0.9549, 0.8102], ["O", 0.1715, 0.7733, 0.804], ["Sn", 0.9043, 0.094, 0.8349], ["O", 0.3023, 0.1595, 0.6357], ["Dy", 0.818, 0.7498, 0.7477], ["O", 0.6311, 0.2723, 0.7304], ["O", 0.1331, 0.8052, 0.9633], ["O", 0.8608, 0.6844, 0.8413], ["O", 0.4332, 0.3735, 0.7366], ["O", 0.9533, 0.509, 0.7399], ["O", 0.496, 0.5169, 0.9591], ["O", 0.2938, 0.0794, 0.7982], ["Sn", 0.6465, 0.0046, 0.8852], ["Sn", 0.9957, 0.1495, 0.6616], ["O", 0.6615, 0.8158, 0.8587], ["O", 0.4778, 0.0073, 0.9611], ["Sn", 0.8166, 0.8008, 0.876], ["O", 0.6933, 0.5847, 0.8883], ["O", 0.7993, 0.1924, 0.7695], ["O", 0.9895, 0.4858, 0.6382], ["O", 0.4929, 0.9678, 0.8591], ["Dy", 0.3215, 0.7462, 0.8702], ["O", 0.9849, 0.318, 0.678], ["Sn", 0.1677, 0.4939, 0.9329], ["O", 0.6729, 0.8281, 0.6382], ["Sn", 0.779, 0.3732, 0.7614], ["O", 0.3524, 0.0735, 0.7432], ["O", 0.2056, 0.2079, 0.9089], ["O", 0.2157, 0.8764, 0.8596], ["Sn", 0.3718, 0.3322, 0.6569], ["O", 0.51, 0.3376, 0.9138], ["O", 0.5715, 0.3074, 0.7914], ["Dy", 0.1628, 0.0063, 0.7108], ["O", 0.6421, 0.8503, 0.9635], ["O", 0.0588, 0.3253, 0.7353], ["O", 0.2619, 0.7576, 0.7553], ["O", 0.3068, 0.4453, 0.6812], ["O", 0.1979, 0.6551, 0.9089], ["Sn", 0.5172, 0.6887, 0.9354], ["O", 0.8349, 0.1525, 0.9598], ["Sn", 0.9664, 0.151, 0.7573], ["Sn", 0.3392, 0.7316, 0.7938], ["O", 0.801, 0.6061, 0.9629], ["O", 0.3371, 0.6679, 0.9594], ["O", 0.6768, 0.3054, 0.9599], ["O", 0.9794, 0.836, 0.69], ["O", 0.3416, 0.3738, 0.7964], ["O", 0.3297, 0.9723, 0.6911], ["O", 0.6842, 0.3596, 0.8485], ["O", 0.7289, 0.525, 0.7472], ["Sn", 0.8059, 0.8022, 0.6665], ["O", 0.1771, 0.5241, 0.7886], ["O", 0.5615, 0.5251, 0.8375], ["O", 0.0533, 0.8667, 0.7504], ["O", 0.9995, 0.3462, 0.91], ["O", 0.8159, 0.9556, 0.7532], ["O", 0.8423, 0.6829, 0.6387], ["Sn", 0.6494, 0.9745, 0.6615], ["O", 0.3699, 0.2044, 0.9609], ["O", 0.0258, 0.1774, 0.7983], ["O", 0.1539, 0.1795, 0.6888], ["O", 0.191, 0.3567, 0.9595], ["O", 0.1674, 0.8104, 0.6392], ["O", 0.4837, 0.3049, 0.6861], ["Dy", 0.4784, 0.1176, 0.8289], ["Sn", 0.3287, 0.8241, 0.6627], ["Sn", 0.8037, 0.3163, 0.6617], ["O", 0.7186, 0.6732, 0.7932], ["Sn", 0.2286, 0.9136, 0.7716], ["O", 0.1506, 0.319, 0.6357], ["Sn", 0.1804, 0.3734, 0.8115], ["Sn", 0.5518, 0.3966, 0.8723], ["O", 0.9741, 0.9816, 0.8552], ["Sn", 0.3422, 0.3407, 0.9353], ["Dy", 0.1993, 0.0515, 0.8838]]}, "structure_after_r2scan": {"lattice_angstrom": [[9.567, 5.524, 0.0], [-9.567, 5.524, 0.0], [0.0, 0.0, 46.96]], "sites_fractional": [["Ga", 0.9981, 0.5009, 0.5978], ["Ga", 0.1684, 0.8326, 0.6008], ["Ga", 0.9997, 0.9983, 0.598], ["Ga", 0.1653, 0.3315, 0.595], ["Ga", 0.3322, 0.6644, 0.5978], ["Ga", 0.3341, 0.1663, 0.5982], ["Ga", 0.4998, 0.4968, 0.5977], ["Ga", 0.6662, 0.8296, 0.598], ["Ga", 0.4997, 0.998, 0.5969], ["Ga", 0.6648, 0.3307, 0.5975], ["Ga", 0.8343, 0.6677, 0.5993], ["Ga", 0.8295, 0.1626, 0.5961], ["N", 0.1653, 0.6662, 0.5846], ["N", 0.3319, 0.9973, 0.5849], ["N", 0.1646, 0.1642, 0.5837], ["N", 0.3322, 0.4992, 0.5836], ["N", 0.4999, 0.8293, 0.5842], ["N", 0.4999, 0.3309, 0.5833], ["N", 0.6682, 0.6654, 0.5846], ["N", 0.8321, 0.9973, 0.5838], ["N", 0.6651, 0.1632, 0.5832], ["N", 0.8331, 0.5016, 0.5846], ["N", 0.0032, 0.8332, 0.5853], ["N", 0.9965, 0.3326, 0.5841], ["Ga", 0.1665, 0.6672, 0.5428], ["Ga", 0.3325, 0.9994, 0.5429], ["Ga", 0.1665, 0.1658, 0.5422], ["Ga", 0.3338, 0.5006, 0.5421], ["Ga", 0.5002, 0.8326, 0.5425], ["Ga", 0.4999, 0.3329, 0.5423], ["Ga", 0.6672, 0.6665, 0.5427], ["Ga", 0.8332, 0.9994, 0.5423], ["Ga", 0.6661, 0.1663, 0.542], ["Ga", 0.8333, 0.5007, 0.5427], ["Ga", 0.001, 0.8332, 0.5432], ["Ga", 0.9993, 0.3337, 0.5421], ["N", 0.0, 0.5, 0.5285], ["N", 0.1667, 0.8333, 0.5285], ["N", 0.0, 0.0, 0.5285], ["N", 0.1667, 0.3333, 0.5285], ["N", 0.3333, 0.6667, 0.5285], ["N", 0.3333, 0.1667, 0.5285], ["N", 0.5, 0.5, 0.5285], ["N", 0.6667, 0.8333, 0.5285], ["N", 0.5, 0.0, 0.5285], ["N", 0.6667, 0.3333, 0.5285], ["N", 0.8333, 0.6667, 0.5285], ["N", 0.8333, 0.1667, 0.5285], ["Ga", 0.0, 0.5, 0.4869], ["Ga", 0.1667, 0.8333, 0.4869], ["Ga", 0.0, 0.0, 0.4869], ["Ga", 0.1667, 0.3333, 0.4869], ["Ga", 0.3333, 0.6667, 0.4869], ["Ga", 0.3333, 0.1667, 0.4869], ["Ga", 0.5, 0.5, 0.4869], ["Ga", 0.6667, 0.8333, 0.4869], ["Ga", 0.5, 0.0, 0.4869], ["Ga", 0.6667, 0.3333, 0.4869], ["Ga", 0.8333, 0.6667, 0.4869], ["Ga", 0.8333, 0.1667, 0.4869], ["N", 0.1667, 0.6667, 0.4732], ["N", 0.3333, 1.0, 0.4732], ["N", 0.1667, 0.1667, 0.4732], ["N", 0.3333, 0.5, 0.4732], ["N", 0.5, 0.8333, 0.4732], ["N", 0.5, 0.3333, 0.4732], ["N", 0.6667, 0.6667, 0.4732], ["N", 0.8333, 1.0, 0.4732], ["N", 0.6667, 0.1667, 0.4732], ["N", 0.8333, 0.5, 0.4732], ["N", 0.0, 0.8333, 0.4732], ["N", 1.0, 0.3333, 0.4732], ["Ga", 0.1667, 0.6667, 0.4316], ["Ga", 0.3333, 1.0, 0.4316], ["Ga", 0.1667, 0.1667, 0.4316], ["Ga", 0.3333, 0.5, 0.4316], ["Ga", 0.5, 0.8333, 0.4316], ["Ga", 0.5, 0.3333, 0.4316], ["Ga", 0.6667, 0.6667, 0.4316], ["Ga", 0.8333, 1.0, 0.4316], ["Ga", 0.6667, 0.1667, 0.4316], ["Ga", 0.8333, 0.5, 0.4316], ["Ga", 0.0, 0.8333, 0.4316], ["Ga", 1.0, 0.3333, 0.4316], ["N", 0.0, 0.5, 0.4179], ["N", 0.1667, 0.8333, 0.4179], ["N", 0.0, 0.0, 0.4179], ["N", 0.1667, 0.3333, 0.4179], ["N", 0.3333, 0.6667, 0.4179], ["N", 0.3333, 0.1667, 0.4179], ["N", 0.5, 0.5, 0.4179], ["N", 0.6667, 0.8333, 0.4179], ["N", 0.5, 0.0, 0.4179], ["N", 0.6667, 0.3333, 0.4179], ["N", 0.8333, 0.6667, 0.4179], ["N", 0.8333, 0.1667, 0.4179], ["Ga", 0.0, 0.5, 0.3763], ["Ga", 0.1667, 0.8333, 0.3763], ["Ga", 0.0, 0.0, 0.3763], ["Ga", 0.1667, 0.3333, 0.3763], ["Ga", 0.3333, 0.6667, 0.3763], ["Ga", 0.3333, 0.1667, 0.3763], ["Ga", 0.5, 0.5, 0.3763], ["Ga", 0.6667, 0.8333, 0.3763], ["Ga", 0.5, 0.0, 0.3763], ["Ga", 0.6667, 0.3333, 0.3763], ["Ga", 0.8333, 0.6667, 0.3763], ["Ga", 0.8333, 0.1667, 0.3763], ["N", 0.1667, 0.6667, 0.3626], ["N", 0.3333, 1.0, 0.3626], ["N", 0.1667, 0.1667, 0.3626], ["N", 0.3333, 0.5, 0.3626], ["N", 0.5, 0.8333, 0.3626], ["N", 0.5, 0.3333, 0.3626], ["N", 0.6667, 0.6667, 0.3626], ["N", 0.8333, 1.0, 0.3626], ["N", 0.6667, 0.1667, 0.3626], ["N", 0.8333, 0.5, 0.3626], ["N", 0.0, 0.8333, 0.3626], ["N", 1.0, 0.3333, 0.3626], ["H", 0.3333, 1.0, 0.3409], ["H", 0.1667, 0.1667, 0.3409], ["H", 0.3333, 0.5, 0.3409], ["H", 0.5, 0.8333, 0.3409], ["H", 0.6667, 0.6667, 0.3409], ["H", 0.6667, 0.1667, 0.3409], ["H", 0.8333, 0.5, 0.3409], ["H", 0.0, 0.8333, 0.3409], ["H", 1.0, 0.3333, 0.3409], ["Ga", 0.0055, 0.504, 0.9995], ["Ga", 0.1651, 0.8353, 0.9997], ["Ga", 0.0028, 0.0006, 0.9997], ["Ga", 0.1715, 0.3383, 0.9986], ["Ga", 0.3358, 0.6695, 0.0001], ["Ga", 0.3401, 0.1722, 0.9995], ["Ga", 0.5059, 0.5066, 0.9996], ["Ga", 0.6657, 0.8385, 0.0023], ["Ga", 0.5018, 0.005, 0.9998], ["Ga", 0.6742, 0.3372, 0.9998], ["Ga", 0.839, 0.6687, 0.9986], ["Ga", 0.8367, 0.1679, 0.9992], ["N", 0.1698, 0.6684, 0.0135], ["N", 0.3345, 0.0045, 0.0136], ["N", 0.1714, 0.171, 0.0121], ["N", 0.3374, 0.5038, 0.0135], ["N", 0.4977, 0.8367, 0.0142], ["N", 0.5081, 0.3403, 0.0131], ["N", 0.672, 0.6723, 0.0129], ["N", 0.8363, 0.0035, 0.0138], ["N", 0.6709, 0.1684, 0.0134], ["N", 0.8388, 0.5013, 0.0137], ["N", 0.9997, 0.8347, 0.0141], ["N", 0.0037, 0.3343, 0.0129], ["Ga", 0.167, 0.6668, 0.055], ["Ga", 0.3332, 0.0005, 0.0549], ["Ga", 0.1675, 0.1675, 0.0545], ["Ga", 0.3337, 0.5004, 0.055], ["Ga", 0.4988, 0.8338, 0.0556], ["Ga", 0.5014, 0.3344, 0.0549], ["Ga", 0.6679, 0.6671, 0.0549], ["Ga", 0.8343, 0.0011, 0.0553], ["Ga", 0.6673, 0.1667, 0.055], ["Ga", 0.8342, 0.5002, 0.055], ["Ga", 0.9996, 0.8332, 0.0551], ["Ga", 0.0006, 0.3334, 0.0547], ["N", 0.0, 0.5, 0.0689], ["N", 0.1667, 0.8333, 0.0689], ["N", 0.0, 0.0, 0.0689], ["N", 0.1667, 0.3333, 0.0689], ["N", 0.3333, 0.6667, 0.0689], ["N", 0.3333, 0.1667, 0.0689], ["N", 0.5, 0.5, 0.0689], ["N", 0.6667, 0.8333, 0.0689], ["N", 0.5, 0.0, 0.0689], ["N", 0.6667, 0.3333, 0.0689], ["N", 0.8333, 0.6667, 0.0689], ["N", 0.8333, 0.1667, 0.0689], ["Ga", 0.0, 0.5, 0.1106], ["Ga", 0.1667, 0.8333, 0.1106], ["Ga", 0.0, 0.0, 0.1106], ["Ga", 0.1667, 0.3333, 0.1106], ["Ga", 0.3333, 0.6667, 0.1106], ["Ga", 0.3333, 0.1667, 0.1106], ["Ga", 0.5, 0.5, 0.1106], ["Ga", 0.6667, 0.8333, 0.1106], ["Ga", 0.5, 0.0, 0.1106], ["Ga", 0.6667, 0.3333, 0.1106], ["Ga", 0.8333, 0.6667, 0.1106], ["Ga", 0.8333, 0.1667, 0.1106], ["N", 0.1667, 0.6667, 0.1242], ["N", 0.3333, 1.0, 0.1242], ["N", 0.1667, 0.1667, 0.1242], ["N", 0.3333, 0.5, 0.1242], ["N", 0.5, 0.8333, 0.1242], ["N", 0.5, 0.3333, 0.1242], ["N", 0.6667, 0.6667, 0.1242], ["N", 0.8333, 1.0, 0.1242], ["N", 0.6667, 0.1667, 0.1242], ["N", 0.8333, 0.5, 0.1242], ["N", 0.0, 0.8333, 0.1242], ["N", 1.0, 0.3333, 0.1242], ["Ga", 0.1667, 0.6667, 0.1659], ["Ga", 0.3333, 1.0, 0.1659], ["Ga", 0.1667, 0.1667, 0.1659], ["Ga", 0.3333, 0.5, 0.1659], ["Ga", 0.5, 0.8333, 0.1659], ["Ga", 0.5, 0.3333, 0.1659], ["Ga", 0.6667, 0.6667, 0.1659], ["Ga", 0.8333, 1.0, 0.1659], ["Ga", 0.6667, 0.1667, 0.1659], ["Ga", 0.8333, 0.5, 0.1659], ["Ga", 0.0, 0.8333, 0.1659], ["Ga", 1.0, 0.3333, 0.1659], ["N", 0.0, 0.5, 0.1795], ["N", 0.1667, 0.8333, 0.1795], ["N", 0.0, 0.0, 0.1795], ["N", 0.1667, 0.3333, 0.1795], ["N", 0.3333, 0.6667, 0.1795], ["N", 0.3333, 0.1667, 0.1795], ["N", 0.5, 0.5, 0.1795], ["N", 0.6667, 0.8333, 0.1795], ["N", 0.5, 0.0, 0.1795], ["N", 0.6667, 0.3333, 0.1795], ["N", 0.8333, 0.6667, 0.1795], ["N", 0.8333, 0.1667, 0.1795], ["Ga", 0.0, 0.5, 0.2212], ["Ga", 0.1667, 0.8333, 0.2212], ["Ga", 0.0, 0.0, 0.2212], ["Ga", 0.1667, 0.3333, 0.2212], ["Ga", 0.3333, 0.6667, 0.2212], ["Ga", 0.3333, 0.1667, 0.2212], ["Ga", 0.5, 0.5, 0.2212], ["Ga", 0.6667, 0.8333, 0.2212], ["Ga", 0.5, 0.0, 0.2212], ["Ga", 0.6667, 0.3333, 0.2212], ["Ga", 0.8333, 0.6667, 0.2212], ["Ga", 0.8333, 0.1667, 0.2212], ["N", 0.1667, 0.6667, 0.2349], ["N", 0.3333, 1.0, 0.2349], ["N", 0.1667, 0.1667, 0.2349], ["N", 0.3333, 0.5, 0.2349], ["N", 0.5, 0.8333, 0.2349], ["N", 0.5, 0.3333, 0.2349], ["N", 0.6667, 0.6667, 0.2349], ["N", 0.8333, 1.0, 0.2349], ["N", 0.6667, 0.1667, 0.2349], ["N", 0.8333, 0.5, 0.2349], ["N", 0.0, 0.8333, 0.2349], ["N", 1.0, 0.3333, 0.2349], ["H", 0.3333, 1.0, 0.2566], ["H", 0.1667, 0.1667, 0.2566], ["H", 0.3333, 0.5, 0.2566], ["H", 0.5, 0.8333, 0.2566], ["H", 0.6667, 0.6667, 0.2566], ["H", 0.6667, 0.1667, 0.2566], ["H", 0.8333, 0.5, 0.2566], ["H", 0.0, 0.8333, 0.2566], ["H", 1.0, 0.3333, 0.2566], ["O", 0.8346, 0.1879, 0.8614], ["Sn", 0.1924, 0.6017, 0.7331], ["O", 0.0992, 0.3594, 0.8444], ["O", 0.3605, 0.0355, 0.9105], ["O", 0.6814, 0.1811, 0.9113], ["Sn", 0.843, 0.6558, 0.9223], ["O", 0.8597, 0.4874, 0.9093], ["Sn", 0.5165, 0.1778, 0.9353], ["O", 0.1862, 0.6548, 0.6874], ["O", 0.8221, 0.9927, 0.8993], ["Sn", 0.7298, 0.023, 0.7707], ["O", 0.7342, 0.7628, 0.9297], ["O", 0.1172, 0.6154, 0.8493], ["O", 0.8312, 0.9949, 0.6827], ["Sn", 0.5332, 0.0922, 0.7176], ["Sn", 0.6502, 0.4696, 0.7108], ["Sn", 0.5894, 0.685, 0.8176], ["O", 0.9885, 0.9909, 0.9609], ["O", 0.87, 0.4713, 0.7951], ["Sn", 0.7238, 0.4972, 0.8139], ["O", 0.9814, 0.8287, 0.8983], ["O", 0.388, 0.6552, 0.8259], ["O", 0.6773, 0.1495, 0.685], ["Sn", 0.8529, 0.3341, 0.9364], ["O", 0.5155, 0.8394, 0.9058], ["O", 0.4919, 0.4929, 0.6358], ["Dy", 0.3091, 0.8489, 0.936], ["Sn", 0.3371, 0.4278, 0.7222], ["Sn", 0.8289, 0.976, 0.9417], ["O", 0.5855, 0.81, 0.7842], ["Sn", 0.1678, 0.4959, 0.6602], ["O", 0.0198, 0.4808, 0.9601], ["O", 0.9786, 0.9949, 0.6375], ["O", 0.4197, 0.2274, 0.8612], ["Dy", 0.9935, 0.6701, 0.6718], ["O", 0.3118, 0.6608, 0.6374], ["O", 0.2276, 0.2264, 0.7438], ["O", 0.6704, 0.316, 0.6354], ["O", 0.8041, 0.4737, 0.6848], ["O", 0.7201, 0.6787, 0.698], ["O", 0.3803, 0.6202, 0.7346], ["O", 0.5835, 0.9868, 0.7441], ["O", 0.501, 0.8561, 0.6864], ["O", 0.8242, 0.1545, 0.6372], ["O", 0.3707, 0.5301, 0.9141], ["O", 0.5019, 0.9741, 0.6359], ["Sn", 0.4045, 0.2837, 0.7741], ["Sn", 0.0841, 0.7598, 0.8327], ["Dy", 0.9447, 0.4234, 0.8698], ["O", 0.4131, 0.9414, 0.7966], ["O", 0.7876, 0.0555, 0.81], ["O", 0.1294, 0.7718, 0.7931], ["Sn", 0.9562, 0.1535, 0.834], ["O", 0.3214, 0.1666, 0.6365], ["Dy", 0.8715, 0.7911, 0.7375], ["O", 0.6599, 0.2992, 0.7302], ["O", 0.1515, 0.8209, 0.962], ["O", 0.8893, 0.7067, 0.8398], ["O", 0.4999, 0.4382, 0.7439], ["O", 0.9991, 0.5493, 0.7309], ["O", 0.5043, 0.5264, 0.96], ["O", 0.2924, 0.1061, 0.7973], ["Sn", 0.6729, 0.0291, 0.8845], ["Sn", 0.9988, 0.1579, 0.6608], ["O", 0.6827, 0.819, 0.8499], ["O", 0.4864, 0.0155, 0.9608], ["Sn", 0.843, 0.8216, 0.8693], ["O", 0.7133, 0.613, 0.8877], ["O", 0.8617, 0.2393, 0.7581], ["O", 0.9958, 0.4974, 0.6389], ["O", 0.5211, 0.9818, 0.8575], ["Dy", 0.3436, 0.7626, 0.8669], ["O", 0.9873, 0.3257, 0.6779], ["Sn", 0.1824, 0.5068, 0.9325], ["O", 0.6784, 0.835, 0.6383], ["Sn", 0.8382, 0.4168, 0.7545], ["O", 0.3872, 0.1079, 0.7436], ["O", 0.2259, 0.2259, 0.908], ["O", 0.2519, 0.9122, 0.852], ["Sn", 0.3532, 0.3328, 0.6574], ["O", 0.5327, 0.3555, 0.9152], ["O", 0.5702, 0.3076, 0.7973], ["Dy", 0.2044, 0.0475, 0.7084], ["O", 0.6433, 0.868, 0.9637], ["O", 0.1338, 0.3874, 0.7303], ["O", 0.2936, 0.804, 0.7475], ["O", 0.311, 0.4688, 0.6814], ["O", 0.2165, 0.6661, 0.9059], ["Sn", 0.5275, 0.7004, 0.9357], ["O", 0.845, 0.1621, 0.9584], ["Sn", 0.0376, 0.216, 0.7543], ["Sn", 0.3869, 0.7635, 0.781], ["O", 0.8398, 0.6179, 0.9621], ["O", 0.3441, 0.6763, 0.959], ["O", 0.6874, 0.3127, 0.9602], ["O", 0.9912, 0.852, 0.6923], ["O", 0.3793, 0.432, 0.7951], ["O", 0.3584, 0.994, 0.6918], ["O", 0.7312, 0.3946, 0.851], ["O", 0.7853, 0.567, 0.7432], ["Sn", 0.8217, 0.8178, 0.6644], ["O", 0.2129, 0.5714, 0.7808], ["O", 0.5732, 0.5148, 0.8388], ["O", 0.094, 0.9185, 0.7455], ["O", 0.014, 0.3636, 0.9099], ["O", 0.8887, 0.0081, 0.7518], ["O", 0.8572, 0.6912, 0.639], ["Sn", 0.6577, 0.9824, 0.6618], ["O", 0.3794, 0.2125, 0.9605], ["O", 0.0795, 0.2468, 0.796], ["O", 0.1658, 0.1887, 0.6829], ["O", 0.2018, 0.3653, 0.9589], ["O", 0.1744, 0.8183, 0.6411], ["O", 0.4553, 0.3432, 0.6939], ["Dy", 0.4622, 0.1088, 0.8293], ["Sn", 0.3426, 0.8398, 0.6633], ["Sn", 0.8089, 0.3236, 0.6615], ["O", 0.7171, 0.6545, 0.7927], ["Sn", 0.2509, 0.9438, 0.7709], ["O", 0.1567, 0.3287, 0.6354], ["Sn", 0.2252, 0.449, 0.8112], ["Sn", 0.5846, 0.4122, 0.8741], ["O", 0.0019, 0.0157, 0.8521], ["Sn", 0.3579, 0.3542, 0.9355], ["Dy", 0.2147, 0.0673, 0.8835]]}, "definitions": "The barrier for holes is the channel's valence edge less the insulator's, and that for electrons is the insulator's conduction edge less the channel's. By our own rule, the glass's valence edge passes over one filled level for every 20 anions, which in oxides usually puts it 0.2 to 0.7 eV under the highest, and with nitrogen can put it further. Its conduction edge passes over up to as many empty levels that are spread over fewer than ten atoms.", "run_times": ["r²SCAN and HSE06 on the channel's crystal in our DFT code (4 atoms): 11 s on 16 vCPUs (Intel Xeon).", "melt, quench and vibrations of the glass with PET-MAD, 6 runs (116 atoms): 2,142 to 3,039 s each on 4 vCPUs (AMD EPYC).", "r²SCAN relaxation of the glass in our DFT code, 6 runs (116 atoms): 229 to 1,131 s each on 16 vCPUs (AMD EPYC, Intel Xeon).", "levels of the glass in our DFT code, once with HSE06 and twice with dielectric-dependent PBE0, 6 runs (116 atoms): 370 to 496 s each on 16 vCPUs (AMD EPYC).", "melt and quench of the insulator on the channel with PET-MAD, 10 runs (293 atoms): 762 to 4,343 s each on 16 vCPUs (AMD EPYC, Intel Xeon).", "r²SCAN relaxation of the stack in our DFT code, 10 runs (383 atoms): 339 to 1,789 s each on 16 vCPUs (AMD EPYC, Intel Xeon)."]}